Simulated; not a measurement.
{"formula": "Fe2Pd6Zn", "space_group": "Fmmm", "property": "electric field gradients and quadrupole couplings", "method": {"name": "r²SCAN", "program": "our DFT code", "known_error": "In our tests on 74 crystals, none a known magnet or with a U, 83 quadrupole couplings lay typically 10% from the measured ones, but small ones can be far off, and in four salts with nearly degenerate d orbitals Fe's Mössbauer splittings were mostly 1.6 to 3 times too large."}, "notes": ["The gradients are for atoms at rest. Vzz is the tensor's principal value of largest size. A coupling is the size of eQVzz/h, for the isotope's tabulated quadrupole moment Q (Stone, IAEA, INDC(NDS)-0833, 2021). A site's number counts its element's sites in the structure's order.", "The gradients are those of the magnetic state, whose order, uneven filling of the orbitals or slight distortion can give a site a gradient or an asymmetry that the structure's symmetry forbids. Where it makes a site's atoms differ, the largest is given. An NQR line leaves out the hyperfine field of that order, which would split it.", "The remaining notes are on the crystal's structure and ground state.", "r²SCAN puts the magnetic metals Cr, Fe and Co too low in energy beside many of their compounds, so one that has been made can seem unstable, most of all where that element is among its competing phases.", "r²SCAN can give a metal moments that are too large, or that the real one lacks, and can choose the wrong order."], "caution": "Some of these results are doubtful; see the notes after them.", "values": {"sites": {"Fe": {"Vzz_1e21_V_per_m2": -1.19, "asymmetry": 0.69}, "Pd1": {"Vzz_1e21_V_per_m2": -2.61, "asymmetry": 0.17, "isotope": "105Pd", "quadrupole_coupling_size_MHz": 41.7, "highest_NQR_line_MHz": 12.4}, "Pd2": {"Vzz_1e21_V_per_m2": -1.21, "asymmetry": 0.53, "isotope": "105Pd", "quadrupole_coupling_size_MHz": 19.3, "highest_NQR_line_MHz": 5.51}, "Zn": {"Vzz_1e21_V_per_m2": 0.38, "asymmetry": 0.28, "Vzz_axis": "along a", "isotope": "67Zn", "quadrupole_coupling_size_MHz": 1.13, "highest_NQR_line_MHz": 0.335}}}, "structure": {"cell": {"a": 4.086, "b": 10.292, "c": 12.25}, "sites": [["Fe", "8i", 0, 0, 0.3356], ["Pd", "8h", 0, 0.3438, 0], ["Pd", "16m", 0, 0.1534, 0.168], ["Zn", "4a", 0, 0, 0]], "relaxed_in": "r²SCAN", "starting_structure": "a calculated one from the Alexandria database"}, "ground_state": {"method": "r²SCAN", "program": "our DFT code", "energy_above_hull_meV_per_atom": 16, "magnetic_order": "antiferromagnetic"}, "notes_on_the_results": {"notes": ["At Zn, a coarser mesh of k-points changes the gradient by 5%.", "The gradient at Pd1 and Pd2 is what is left of large parts that cancel. In our repeats of gradients over 0.3 × 10²¹ V/m² that passed our other checks, our DFT code's and VASP's sizes differed by over a quarter at 3 of 36 sites of Pd and 12 of 55 of Pt.", "At Fe, Pd1 and Pd2, a coarser mesh of k-points may change the gradient by up to a quarter, or by 0.04 × 10²¹ V/m² where it is small."]}, "run_times": {"this_property": ["Our DFT code, r²SCAN single point with electric field gradients, 2 runs (18 atoms, spin-polarised): 43 s (324 k-points) and 85 s (768 k-points) on 16 vCPUs (AMD EPYC)."]}}